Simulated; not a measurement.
{"formula": "Sc3Fe4Ge4", "space_group": "Immm", "property": "orbital make-up of the electronic states", "method": {"name": "r²SCAN, with Löwdin's projections of the states", "program": "our DFT code", "known_error": "In our tests on 61 crystals, our DFT code and VASP agreed within 0.05 eV on a centre and 1 point on a share nine times in ten, but another choice of orbitals often changes a share by 10 to 60% of itself, and typically moves a centre by 0.1 eV, or by 0.3 for an early metal's d and 0.7 for a metal's p."}, "notes": ["Our DFT code projects the states on free atoms' orbitals, made orthogonal by Löwdin's method, and our own script averages over energy, so counts and shares are approximate.", "A shell's centre is the mean energy of the middle 80% of its filled states, over all its element's atoms, and its marks are the means around their 10% and 90% points. Its count includes its share of the bonds, so a formally empty shell has one too.", "Energies are from the Fermi level, and states are counted down to −12 eV, or −17 for Sc 3d, Ge 4s and Ge 4p. A shell may have gaps between its marks, so its centre is a mean and needn't be a level. Weight in a distant band can pull a mark far out, and the centre too.", "Densities of states are of both spins, and are converged to about 5%, except beside narrow peaks and in dips. Those at the Fermi level are averaged over about 0.1 eV, so beside a steep edge they take in its tail.", "The rest of the states lies in shells that aren't named, such as most elements' outer s, or in no orbital, as between the atoms. Most metals' empty p shells aren't projected on, so their neighbours' counts and shares take in part of that weight.", "The d shell of Sc is wide enough to take in part of the neighbours' states, so its weight in the filled states and at the Fermi level can be too high.", "The remaining notes are on the crystal's structure and ground state.", "r²SCAN puts the magnetic metals Cr, Fe and Co too low in energy beside many of their compounds, so one that has been made can seem unstable, most of all where that element is among its competing phases.", "r²SCAN can give a metal moments that are too large, or that the real one lacks, and can choose the wrong order."], "caution": "The crystal's structure or ground state is in some doubt; see the notes after the results.", "structure": {"cell": {"a": 4.028, "b": 6.714, "c": 12.929}, "sites": [["Sc", "2a", 0, 0, 0], ["Sc", "4j", 0.5, 0, 0.375], ["Fe", "8l", 0, 0.3198, 0.6764], ["Ge", "4h", 0, 0.1966, 0.5], ["Ge", "4i", 0, 0, 0.2249]], "relaxed_in": "r²SCAN", "starting_structure": "a calculated one, made by putting other elements into a structure from the Materials Project or the Crystallography Open Database and relaxing it with the learned potential PET-OMat"}, "values": {"filled_shells": {"Sc 3d": {"electrons_per_atom": 1.9, "centre_eV": -2.13, "lower_mark_eV": -6.6, "upper_mark_eV": -0.3}, "Fe 3d": {"electrons_per_atom": 6.8, "centre_eV": -2.67, "lower_mark_eV": -4.4, "upper_mark_eV": -0.8}, "Ge 4s": {"electrons_per_atom": 1.4, "centre_eV": -9.31, "lower_mark_eV": -10.7, "upper_mark_eV": -5.5}, "Ge 4p": {"electrons_per_atom": 3.4, "centre_eV": -3.29, "lower_mark_eV": -5.6, "upper_mark_eV": -1.2}}, "states_at_the_fermi_level_per_eV_per_atom": 0.67, "mean_states_per_eV_per_atom_in_ranges_from_the_fermi_level": {"−1.5 to 0 eV": 0.72, "−0.3 to 0 eV": 0.51, "0 to 0.3 eV": 0.64, "0 to 1.5 eV": 0.71}, "shares_at_the_fermi_level_percent": {"Fe 3d": 52, "Sc 3d": 31, "Ge 4p": 9, "Ge 4s": 1, "the rest": 7}, "states_at_the_fermi_level_per_eV_per_atom_of_its_element": {"Sc 3d": 0.77, "Fe 3d": 0.95, "Ge 4s": 0.011, "Ge 4p": 0.16}}, "ground_state": {"method": "r²SCAN", "program": "our DFT code", "energy_above_hull_meV_per_atom": 27, "magnetic_order": "antiferromagnetic"}, "notes_on_the_results": {"notes": ["Within 1.5 eV of the Fermi level the density of states, per eV and atom and averaged over about 0.1 eV, is highest (1.05) at −1.20 eV. Within 1.5 eV of the Fermi level it is lowest (0.44) at −0.20 eV.", "The remaining notes are on the crystal's structure and ground state.", "In its magnetic order, a distortion shifts atoms by up to 0.01 Å, which is averaged out in the structure that is given."]}, "run_times": {"this_property": ["Our DFT code, r²SCAN single point with density of states (22 atoms, 180 k-points, 1,210-point k-mesh for the density of states, spin-polarised): 5.0 min on 16 vCPUs (Intel Xeon)."]}}